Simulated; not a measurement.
{"formula": "NiRe2O8", "space_group": "C2/m", "property": "one free layer's structure and bands, and the energy to peel it off the crystal", "method": {"name": "r²SCAN+U+rVV10 (U = 2.4 eV on Ni), with HSE06 for the gap that is marked so", "program": "dft", "known_error": "Layers with moments or a Hubbard U are all but untested against measurement, and in our tests of r²SCAN+rVV10 on others its exfoliation energies lay within the wide scatter of measurements for three crystals and 35% under the one measurement for a fourth, the gaps of 11 monolayers were on average a fifth narrower than tunnelling spectra give on a substrate (which itself narrows them), and the ionisation energies of three dichalcogenides were within 0.15 eV of the usual values on a substrate, so that with the narrow gaps their affinities came out 0.4 to 0.6 eV too large, while wide-gap BN's ionisation energy was 1.5 eV too small. Those tests were all without HSE06."}, "notes": ["Energies are for each Å² that the layer has in the crystal.", "Here k is in the reciprocal vectors of the layer's cell.", "The layer's gap and levels depend on the Hubbard U, and on the program: in our tests on three such layers, two programs' gaps differed by 0.03 to 0.5 eV.", "The layer's other figures leave out spin–orbit coupling.", "The free layer keeps the order of spins that it has within the crystal, and no other was tried.", "The shortest contact between the crystal's layers is O–O.", "The layer was relaxed with about 14 Å of vacuum between its images, keeping its symmetry, and wasn't tested for distortions or unstable vibrations. Its cell is converged to about 0.3% by its stress, with any steps made between relaxations in fixed cells.", "The space group and the ground state are the bulk crystal's, as are the sizes of the errors in the later notes, though their warnings about the method hold for the layer too.", "The remaining notes are on the crystal's structure and ground state.", "In our tests on oxides of divalent Mn or Ni, the gap in r²SCAN with a U was mostly too narrow, by up to 1.8 eV.", "r²SCAN+U+rVV10 can choose the wrong magnetic order, or give one to a crystal that really has none."], "caution": "Some of these results are doubtful; see the notes after them.", "structure": {"free_layer": {"layer_group_in_its_standard_setting": "p-1", "cell": {"a": 5.166, "b": 5.502, "gamma": 116.67}, "columns": ["element", "x", "y", "height_Å", "moment_within_its_sphere_μB"], "atoms": [["Ni", 0.0, 0.0, 0.0, 1.71], ["Re", 0.6326, 0.3561, -1.579, 0.01], ["Re", 0.3675, 0.6439, 1.579, 0.01], ["O", 0.7709, 0.3704, -3.124, 0.01], ["O", 0.2605, 0.1469, -1.633, 0.02], ["O", 0.7011, 0.6837, -1.069, 0.02], ["O", 0.7942, 0.2231, -0.469, 0.04], ["O", 0.2058, 0.7769, 0.469, 0.04], ["O", 0.2989, 0.3163, 1.069, 0.02], ["O", 0.7395, 0.8531, 1.633, 0.02], ["O", 0.2291, 0.6296, 3.124, 0.01]], "relaxed_in": "r²SCAN+U+rVV10 (U = 2.4 eV on Ni)"}, "bulk_crystal": {"cell": {"a": 9.624, "b": 5.747, "c": 5.658, "beta": 91.65}, "sites": [["Ni", "2a", 0, 0, 0], ["Re", "4i", 0.3277, 0, 0.294], ["O", "4i", 0.1483, 0, 0.2579], ["O", "4i", 0.3623, 0, 0.5924], ["O", "8j", 0.1069, 0.2506, 0.8335]], "relaxed_in": "r²SCAN+U+rVV10 (U = 2.4 eV on Ni)", "starting_structure": "a calculated one from the Materials Project"}}, "values": {"exfoliation_energy_meV_per_Å2": 23.1, "exfoliation_energy_meV_per_atom": 58, "exfoliation_energy_without_relaxing_the_layer_meV_per_Å2": 30.0, "layer_band_gap_eV": 3.67, "layer_gap_is_direct": false, "layer_least_direct_gap_within_one_spin_eV": 3.8, "layer_valence_top_at": "k = (0.5, 0)", "layer_conduction_bottom_at": "k = (0.5, −0.5)", "layer_band_gap_hse06_eV": 4.69, "layer_band_gap_with_spin_orbit_eV": 3.65, "layer_ionisation_energy_eV": 8.77, "layer_electron_affinity_eV": 5.1, "layer_magnetic_order": "ferromagnetic", "layer_net_moment_μB_per_formula_unit": 2.0, "layer_thickness_between_outermost_nuclei_Å": 6.25, "layer_strain_when_freed_percent": {"least": -8.6, "greatest": 0.4}, "layer_spacing_in_the_crystal_Å": 5.66, "shortest_contact_between_layers_Å": 2.88}, "ground_state": {"method": "r²SCAN+U+rVV10", "program": "dft", "energy_above_hull_meV_per_atom": 0, "magnetic_order": "ferromagnetic", "kind_of_order_is_decided_in_this_method": false}, "notes_on_the_results": {"notes": ["The layer changes its shape when it's freed, with atoms moving by up to 0.6 Å.", "The edges of the layer's gap belong to opposite spins.", "Where the edges lie is less sure than the gap, since other valleys may come close.", "In HSE06, by the DFT code, at the same positions and without spin–orbit coupling, the layer's gap is 4.69 eV. The crystal's gap in HSE06 is 4.69 eV.", "In the DFT code's r²SCAN+U+rVV10, the layer's gap is 3.65 eV with spin–orbit coupling and 3.67 eV without. The run with the coupling was started with the spins along the layer's normal.", "The remaining notes are on the crystal's structure and ground state.", "The crystal's relaxation began in space group P-3 with 11 atoms in the primitive cell, and didn't keep that symmetry.", "The magnetic order is undecided, since an order that lay near or below parallel spins in rougher runs has no final run on this structure."]}, "run_times": {"this_property": ["r²SCAN+U+rVV10 single point, 13 runs (spin-polarised): from 10 s (11 atoms, 20 k-points, cell with vacuum) to 30 s (44 atoms, 40 k-points) on 16 vCPUs, summing to 5.4 min.", "r²SCAN+U+rVV10 relaxation in a fixed cell, 10 runs (44 atoms, 8 k-points, spin-polarised, cell with vacuum): from 59 s (4 steps) to 2.0 min (7 steps) on 16 vCPUs (AMD EPYC), summing to 14 min.", "r²SCAN+U+rVV10 single point with band energies, 5 runs (11 atoms, spin-polarised, cell with vacuum): from 8 s (16 k-points, bands at 17 k-points) to 30 s (20 k-points, bands at 58 k-points) on 16 vCPUs (AMD EPYC), summing to 1.8 min.", "HSE06 single point with band energies (11 atoms, 16 k-points, bands at 4 k-points, spin-polarised, cell with vacuum): 28 s on 32 vCPUs (AMD EPYC).", "HSE06 single point with band energies (11 atoms, 48 k-points, bands at 6 k-points, spin-polarised): 37 s on 16 vCPUs (AMD EPYC).", "r²SCAN+U+rVV10+SOC single point with band energies (11 atoms, 16 k-points, bands at 17 k-points, cell with vacuum): 87 s on 16 vCPUs (AMD EPYC).", "Together these used 6.5 vCPU-hours."]}}